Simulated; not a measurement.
{"formula": "WCl6", "space_group": "R-3", "property": "relaxed structure and ground state", "method": {"name": "r²SCAN+D4", "program": "dft", "in_general": "The crystal is relaxed with density functional theory in a plane-wave PAW code, using r²SCAN+D4, with spin. That is r²SCAN, a meta-GGA functional, with the D4 correction for dispersion forces. DFT starts from a learned potential's guess (PET-MAD or PET-OMat) where that lies near the starting structure, and from the starting structure too where the guess goes far. A few collinear magnetic orders are tried wherever a moment survives, and the relaxation keeps the starting symmetry unless such an order lowers it. All this is at 0 K, for perfectly ordered crystals, without zero-point energy, spin–orbit coupling or a Hubbard U. D4 adds an attraction between pairs of atoms, whose strength goes by their elements, their numbers of neighbours and their estimated charges, and a term for triples. For many elements the pairs' strength can change abruptly with the number of neighbours, which put steps of up to 40 meV per atom in the energies of their measured crystals as we scaled the cells. Such steps turned up with Be, Na, Mg, K, Ca, Cr, Mn, Fe, Co, Ni, Rb, Sr, Tc, Ru, Pd, In, Sn, Cs, Ba, Eu, Re, Os, Tl and Pb, though seldom with some of them. Smaller ones, of up to about 7 meV per atom, also turned up with some of the other elements, most often Mo and W."}, "values": {"volume_Å3_per_atom": 25.99, "density_g_per_cm3": 3.62, "formation_energy_eV_per_atom": -1.106, "band_gap_eV": 1.89, "least_direct_gap_eV": 1.98, "magnetic_order": "none"}, "structure": {"cell": {"a": 6.127, "c": 16.79}, "sites": [["W", "3a", 0, 0, 0], ["Cl", "18f", 0.0052, 0.308, 0.0789]], "relaxed_in": "r²SCAN+D4", "starting_structure": "a measured one from the Crystallography Open Database", "before_relaxation": {"space_group": "R-3", "cell": {"a": 6.088, "c": 16.68}, "sites": [["W", "3a", 0, 0, 0], ["Cl", "18f", 0, 0.295, 0.08]]}}, "measured": ["Measured at an unlisted temperature: a = 6.088 Å and c = 16.680 Å (Recueil des Travaux Chimiques des Pays-Bas et de la Belgique 62, 197, 1943; COD 1537510). Cells that old were often given in kX units, and so may be 0.2% too short. The relaxed volume is 1.9% larger. In the measured cell, the relaxed fractional coordinates put every atom within 0.08 Å of its measured place."], "notes_on_the_results": {"notes": ["Relaxed WCl₆: space group R-3, 7 atoms in the primitive cell, 25.99 Å³ per atom, 3.62 g/cm³", "Neighbours: W has 6 Cl at 2.29 Å [WCl₆ octahedron]. Cl has 1 W at 2.29 Å.", "The strongest bonds, judged by their lengths, form separate WCl₆ groups, and the shortest contact between those is Cl–Cl at 3.53 Å.", "Formation energy: −1.106 eV per atom, from bcc W (space group Im-3m) and Cl₂ molecules.", "Magnetism: no moments survive from a start with parallel spins.", "Band gap (r²SCAN+D4): 1.89 eV, indirect, from a point near k = (0.59, −0.4, 0.81) to Γ. The least direct gap is 1.98 eV, at Γ. Here k is in the reciprocal axes of the conventional cell."]}, "run_times": {"this_calculation": ["r²SCAN+D4 single point (7 atoms, 4×4×4 k-mesh, spin-polarised): 6 s on 4 vCPUs (AMD EPYC).", "r²SCAN+D4 relaxation (7 atoms, 4×4×4 k-mesh, 6 steps): 7 s on 4 vCPUs (AMD EPYC).", "r²SCAN+D4 relaxation (7 atoms, 6×6×6 k-mesh, 4 steps): 9 s on 16 vCPUs (Intel Xeon).", "r²SCAN+D4 single point with band energies, 3 runs (7 atoms, 4×4×4 k-mesh): from 4 s (bands at 15 k-points) to 7 s (bands at 81 k-points) on 4 vCPUs (AMD EPYC), summing to 17 s.", "Together these used 4.4 vCPU-minutes."]}}